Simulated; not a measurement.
{"formula": "Sr2PaScSb4", "space_group": "P2/m", "property": "orbital make-up of the electronic states", "method": {"name": "r²SCAN+rVV10, with Löwdin's projections of the states", "program": "our DFT code", "known_error": "In our tests on 61 crystals, our DFT code and VASP agreed within 0.05 eV on a centre and 1 point on a share nine times in ten, but another choice of orbitals often changes a share by 10 to 60% of itself, and typically moves a centre by 0.1 eV, or by 0.3 for an early metal's d and 0.7 for a metal's p."}, "notes": ["Our DFT code projects the states on free atoms' orbitals, made orthogonal by Löwdin's method, and our own script averages over energy, so counts and shares are approximate.", "A shell's centre is the mean energy of the middle 80% of its filled states, over all its element's atoms, and its marks are the means around their 10% and 90% points. Its count includes its share of the bonds, so a formally empty shell has one too.", "Energies are from the valence-band top, and states are counted down to −12 eV, or −17 for Pa 6d, Sc 3d, Sb 5s and Sb 5p. A shell may have gaps between its marks, so its centre is a mean and needn't be a level. Weight in a distant band can pull a mark far out, and the centre too.", "In reality the 5f states of Pa are much changed by spin–orbit coupling and by correlation, which are left out, so their figures are only a rough guide.", "The shares of the highest filled and the lowest empty state are means over any states that are degenerate with them. Those within 0.3 eV can differ, since a flatter band nearby can outweigh that state.", "The rest of the states lies in shells that aren't named, such as most elements' outer s, or in no orbital, as between the atoms. Most metals' empty p shells aren't projected on, so their neighbours' counts and shares take in part of that weight.", "The empty d shell of Sr is projected on for the shares, and not for the counts.", "The d shells of Sr, Pa and Sc are wide enough to take in part of the neighbours' states, so their weight in the filled states can be too high.", "These states are calculated without spin–orbit coupling, which would split Sb 5p, and could mix or swap the make-up of the band edges.", "The remaining notes are on the crystal's structure and ground state.", "Few compounds of Pa have been made, so a missing competing phase is likelier than usual.", "The ground state's two gaps alone don't show whether spin–orbit coupling has inverted the bands.", "With spin–orbit coupling a gap in r²SCAN+rVV10 is usually too narrow, unless the bands are inverted, so it needn't be nearer the real one than the gap without."], "caution": "The crystal's structure or ground state is in some doubt; see the notes after the results.", "structure": {"cell": {"a": 7.614, "b": 4.474, "c": 7.934, "beta": 108.94}, "sites": [["Sr", "1a", 0, 0, 0], ["Sr", "1e", 0.5, 0.5, 0], ["Pa", "1f", 0, 0.5, 0.5], ["Sc", "1g", 0.5, 0, 0.5], ["Sb", "2m", 0.2436, 0, 0.7187], ["Sb", "2n", 0.264, 0.5, 0.2853]], "relaxed_in": "r²SCAN+rVV10", "starting_structure": "a calculated one from the Alexandria database"}, "values": {"filled_shells": {"Pa 6d": {"electrons_per_atom": 3.0, "centre_eV": null, "lower_mark_eV": null, "upper_mark_eV": -1.1}, "Pa 5f": {"electrons_per_atom": 1.6, "centre_eV": -0.85, "lower_mark_eV": -2.2, "upper_mark_eV": -0.3}, "Sc 3d": {"electrons_per_atom": 1.7, "centre_eV": -1.48, "lower_mark_eV": null, "upper_mark_eV": -0.7}, "Sb 5s": {"electrons_per_atom": 1.6, "centre_eV": -8.51, "lower_mark_eV": -9.1, "upper_mark_eV": -7.4}, "Sb 5p": {"electrons_per_atom": 4.1, "centre_eV": -1.67, "lower_mark_eV": -3.0, "upper_mark_eV": -0.6}}, "shares_within_0.3_eV_of_the_valence_band_top_percent": {"Sb 5p": 56, "Pa 5f": 29, "Sr 4d": 8, "Sc 3d": 3, "Pa 6d": 3, "the rest": 2}, "shares_within_0.3_eV_of_the_conduction_band_bottom_percent": {"Pa 5f": 64, "Sr 4d": 12, "Pa 6d": 12, "Sc 3d": 8, "Sb 5p": 2, "the rest": 2}, "shares_of_the_highest_filled_state_percent": {"Sb 5p": 49, "Pa 5f": 48, "the rest": 2}, "shares_of_the_lowest_empty_state_percent": {"Pa 6d": 41, "Sr 4d": 39, "Sc 3d": 14, "Sb 5p": 3, "the rest": 3}}, "ground_state": {"method": "r²SCAN+rVV10", "program": "our DFT code", "energy_above_hull_meV_per_atom": 21, "magnetic_order": "none"}, "notes_on_the_results": {"notes": ["Part of Pa 6d lies far down, among the s bands, which pull its lower mark down to −8.6 eV, and can pull its centre too, which comes out at −2.84 eV, so neither is given as a value.", "Part of Sc 3d lies far down, among the s bands, which pull its lower mark down to −5.2 eV, so that isn't given as a value.", "The remaining notes are on the crystal's structure and ground state.", "In r²SCAN+rVV10, a gap as narrow as this crystal's is often half the real one, or less."]}, "run_times": {"this_property": ["Our DFT code, r²SCAN+rVV10 single point with density of states, 2 runs (8 atoms, 112 k-points, 832-point k-mesh for the density of states): 49 to 62 s each on 16 vCPUs (Intel Xeon).", "Of these, the runs added for the analysis of the shells (methods run: r²SCAN+rVV10) used 17 vCPU-minutes.", "Of these, the runs added for the analysis of the band edges (methods run: r²SCAN+rVV10) used 13 vCPU-minutes.", "A calculation may also rest on runs that weren't added for it."]}}